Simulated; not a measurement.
{"formula": "BaAgAuBi2", "space_group": "P2_1/m", "property": "surface energy and work function", "of": {"face": "(1 0 0)", "termination": "Au, with Ba at 0.29 Å beneath it as cut"}, "method": {"name": "r²SCAN+rVV10 on a slab", "program": "dft", "known_error": "In our r²SCAN tests, work functions were 0.2 eV too low on average and up to 0.7 (37 faces of 16 crystals), and five elements' mean surface energies within 21% of measurement; compounds' are untested."}, "notes": ["The surface stress is rough: in our test on one face of a metal, it went from 0.8 to 1.9 N/m with the mesh and the thickness.", "The cut breaks 10.7 Ba–Bi (3.92 to 3.94 Å), 7.1 Ba–Ag (3.75 Å), 3.6 Ag–Bi (2.95 Å), 3.6 Au–Au (3.00 Å), 3.6 Au–Bi (2.89 Å) and 3.6 Ba–Au (3.38 Å) bonds per nm², for the two new faces together.", "The slab is bare and stoichiometric. A learned potential (PET-OMat) chose its cut and starting positions, from which r²SCAN+rVV10 relaxed it, with its middle held. A reconstruction may have been missed, and no other thickness was tried.", "The values leave out spin–orbit coupling."], "values": {"surface_energy_J_per_m2": 0.71, "work_function_eV": 3.85, "tensile_surface_stress_averaged_over_directions_N_per_m": 0.8, "outer_atoms_move_out_from_slab_middle_A": {"Au": -0.41}}, "structure": {"cell": {"a": 5.081, "b": 4.876, "c": 11.518, "beta": 91.23}, "sites": [["Ba", "2e", 0.2286, 0.25, 0.2391], ["Ag", "2e", 0.2506, 0.25, 0.6365], ["Au", "2e", 0.8275, 0.25, 0.0016], ["Bi", "2e", 0.3186, 0.25, 0.8788], ["Bi", "2e", 0.7475, 0.25, 0.5031]], "relaxed_in": "r²SCAN+rVV10", "starting_structure": "a calculated one, made by putting other elements into a structure from the Materials Project or the Crystallography Open Database and relaxing it with the learned potential PET-OMat", "slab": {"atoms": 30, "thickness_A": 15.2, "surface_cell": {"a": 4.88, "b": 11.52, "gamma": 90.0}}}, "ground_state": {"method": "r²SCAN+rVV10", "program": "dft", "energy_above_hull_meV_per_atom": 52, "magnetic_order": "none"}, "notes_on_the_results": {"notes": ["Another cut of this face gives 0.63 J/m²."]}, "run_times": {"this_property": ["The learned potential PET-OMat, first guess at the structure, which DFT may not use (10 atoms): 9 s on 4 vCPUs (AMD EPYC).", "The learned potential PET-OMat, screening and relaxations of candidate slabs, 4 runs (at most 112 atoms): from 29 s (1 face) to 3.7 min (15 faces) on 16 vCPUs, summing to 5.7 min.", "r²SCAN+rVV10 relaxation in a fixed cell, 5 runs (cell with vacuum): from 33 s (10 atoms, 64 k-points, 5 steps) to 2.2 min (30 atoms, 32 k-points, 5 steps) on 16 vCPUs, summing to 5.6 min.", "r²SCAN+rVV10 single point, 9 runs: from 38 s (10 atoms, 132 k-points, cell with vacuum) to 88 s (20 atoms, 396 k-points) on 16 vCPUs, summing to 9.3 min.", "Together these used 5.5 vCPU-hours.", "These runs were for 5 cuts of its faces together."]}}